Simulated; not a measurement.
{"formula": "Fr2RbCrF6", "space_group": "Fm-3m", "property": "Bader charges", "method": {"name": "r²SCAN+U (U = 1 eV on Cr), with Bader's analysis of the density", "program": "our DFT code", "known_error": "In our tests on over 100 crystals, our DFT code's and VASP's mean charges of an element differed by 0.01 e in the median, and by about 0.3 e at most, in perchlorates, where our DFT code's match a calculation with all the electrons."}, "notes": ["A Bader charge is not an oxidation state: in a salt it's usually smaller, and in an alloy it also counts how the atoms share the space.", "Our own script averages the atoms' charges, and gives any maximum of the density on a bond between two like atoms of a non-metal or metalloid to those atoms.", "The values leave out spin–orbit coupling.", "The remaining notes are on the crystal's structure and ground state.", "Nearly all the compounds of Fr from which the hull is built are copies of like elements' compounds, so a missing competing phase is likelier than usual.", "In our tests on five chlorides and bromides, the gap in r²SCAN with a U was up to 1.5 eV too narrow. We have tested no fluoride, whose gap may be several eV too narrow.", "r²SCAN+U can choose the wrong magnetic order, or give one to a crystal that really has none."], "caution": "The crystal's structure or ground state is in some doubt; see the notes after the results.", "values": {"mean_charges_e": {"Fr": 0.94, "Rb": 0.9, "Cr": 2.05, "F": -0.8}, "mean_basin_volumes_Å3": {"Fr": 38.1, "Rb": 23.5, "Cr": 7.5, "F": 15.2}}, "structure": {"cell": {"a": 9.26}, "sites": [["Fr", "8c", 0.25, 0.25, 0.25], ["Rb", "4a", 0, 0, 0], ["Cr", "4b", 0.5, 0.5, 0.5], ["F", "24e", 0.2922, 0, 0]], "relaxed_in": "r²SCAN+U (U = 1 eV on Cr)", "starting_structure": "a guess, made by putting other elements into another crystal's structure, with its cell estimated from like compounds, by learned potentials and a fit to DFT's volumes"}, "ground_state": {"method": "r²SCAN+U", "program": "our DFT code", "energy_above_hull_meV_per_atom": 0, "magnetic_order": "ferromagnetic", "kind_of_order_is_decided_in_this_method": false}, "notes_on_the_results": {"notes": ["The remaining notes are on the crystal's structure and ground state.", "The magnetic order is undecided, since the lowest states are too close to rank with confidence."]}, "run_times": {"this_property": ["Our DFT code, r²SCAN+U single point with Bader charges (10 atoms, 6×6×6 k-mesh, spin-polarised): 16 s on 4 vCPUs (AMD EPYC)."]}}